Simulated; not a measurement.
{"formula": "SrSc2F8", "space_group": "C2/m", "property": "point defect", "of": {"defect": "Sc on Sr's site"}, "method": {"name": "DD-RSH-CAM supercell at one k-point, with the atoms held where r²SCAN left them after a search in PBEsol, and corrected for its size", "program": "VASP 6.6.1, with our DFT code for the band gap and the permittivities, and pydefect 0.10.1 for the correction"}, "notes": ["Charges from +1 to −1 were calculated, in a supercell of 66 atoms whose images lie 9.5 Å apart. There, at one mean-value k-point, away from Γ, VASP relaxed 13 defect structures with PBEsol, and then, with r²SCAN, the best at each charge that the defect held. A relaxation stops, often at its first step in the second functional, once it is predicted to gain under 4 meV more in the first or 8 meV in the second, and that gain is counted. One that runs out of steps may have up to 50 meV left. The size correction (after Kumagai and Oba) uses a static permittivity of 10.9 to 13.7 by axis.", "VASP then ran DD-RSH-CAM on three of the defect's structures and on the perfect cell, with the atoms held. Those are the states that were stable in r²SCAN or might become so, with any other spin that lay lowest in PBEsol but that neither of the two could hold, and the hybrid hasn't tested any other charge. The valence-band top is the perfect cell's highest level, moved by r²SCAN's step from its k-point to the true top, and the gap of 11.9 eV is DD-RSH-CAM's by our DFT code. DD-RSH-CAM's share of exact exchange falls from 100% at short range to 38% at long range, which is the inverse of the crystal's electronic permittivity, and is half way between at 0.3 Å.", "Where Sc has a partly filled d or f shell, its levels are less sure, since its structures and spins come from semilocal functionals, and a hybrid too can misplace such a shell.", "Each charge's spin was chosen at a k-point that splits degenerate levels, and in PBEsol unless another came close there, so a higher one may be the true one. Only the nearest neighbours are listed, so longer bonds may be left out.", "The remaining notes are on the crystal's structure and ground state.", "The gap of a halide in r²SCAN is typically 25 to 35% too narrow, by our tests."], "caution": "Some of these results are doubtful; see the notes after them.", "structure": {"cell": {"a": 6.547, "b": 9.784, "c": 4.026, "beta": 100.07}, "sites": [["Sr", "2a", 0, 0, 0], ["Sc", "4h", 0, 0.3237, 0.5], ["F", "4g", 0, 0.2593, 0], ["F", "4i", 0.3928, 0, 0.2216], ["F", "8j", 0.1894, 0.1388, 0.5674]], "relaxed_in": "r²SCAN", "starting_structure": "a calculated one from the Alexandria database"}, "values": {"host_band_gap_eV": 11.94, "stable_charges": [1, 0, -1], "transition_levels": [{"charges": "+1/0", "above_valence_band_eV": 9.28, "below_conduction_band_eV": 2.67}, {"charges": "0/-1", "above_valence_band_eV": 11.07, "below_conduction_band_eV": 0.87}]}, "ground_state": {"method": "r²SCAN", "program": "our DFT code", "energy_above_hull_meV_per_atom": 13, "magnetic_order": "none"}, "notes_on_the_results": {"notes": ["As the Fermi level rises through the gap, the defect's charge goes from +1 to 0, then −1. (+1/0) lies 9.28 eV above the valence-band top and 2.67 eV below the conduction-band bottom. (0/−1) lies 11.07 eV above the valence-band top and 0.87 eV below the conduction-band bottom.", "Counting from the valence-band top, the study from r²SCAN's energies, in HSE06's gap of 8.1 eV, has (+1/0) at 6.73 eV; (0/−1) at 7.50 eV. That puts (+1/0) 1.37 eV and (0/−1) 0.60 eV below HSE06's conduction-band bottom. Not all of that study's levels are settled.", "At a charge of +1, it has 8 F at 2.04 to 2.32 Å, where Sr had 12 F at 2.54 to 2.76 Å (of which 4 F are now 3.35 to 3.52 Å away), and lies 0.7 Å off the site, and 2 F atoms have moved 0.6 to 0.7 Å towards the defect's site. At a charge of 0, with one unpaired electron and 97% of the atoms' spin on one Sc, it has 8 F at 2.20 to 2.40 Å, where Sr had 12 F at 2.54 to 2.76 Å (of which 4 F are now 3.34 to 3.46 Å away), and lies 0.6 Å off the site. At a charge of −1, with two unpaired electrons and 90% of the atoms' spin on two Sc, it has 8 F at 2.23 to 2.40 Å, where Sr had 12 F at 2.54 to 2.76 Å (of which 4 F are now 3.31 to 3.44 Å away), and lies 0.6 Å off the site.", "At a charge of −1, DD-RSH-CAM leaves a force of 1.5 eV/Å, net of any in the perfect cell, on an atom, so that state might gain up to some tenths of an eV by relaxing.", "In the study in r²SCAN, the last electron at a charge of −1 is bound hardly more deeply, if at all, than one that traps itself in the perfect crystal, which gains 1.24 eV with its self-interaction avoided. So it may belong or pass to the host, and that charge may not be stable. In our tests on seven alkali halides, DD-RSH-CAM's gap was within 0.45 eV of the measured one in five, and 0.8 and 1.3 eV too wide in the two fluorides. So this gap may be too wide, and levels may lie nearer one edge or both than is given."], "on_the_method": {"known_error": "This sort of defect wasn't checked systematically, but donors' levels deeper than 0.1 eV were 0.4 eV from measured ones on average, and anion vacancies' 0.2 eV."}}, "run_times": {"this_property": ["Our DFT code, r²SCAN DFPT permittivity and Born charges with their ground state (11 atoms, 80 k-points, further k-points of its own for the field's response): 9 s on 16 vCPUs (AMD EPYC).", "Our DFT code, RPA@r²SCAN dielectric matrix at one q-point with its ground state (11 atoms, 5 k-points, 1,139 empty bands, 150 eV screening cutoff): 18 s on 16 vCPUs (Intel Xeon).", "Our DFT code, DD-RSH-CAM single point (11 atoms, 45 k-points): 32 s on 16 vCPUs (Intel Xeon).", "Our DFT code, DD-RSH-CAM's screened stand-in single point with band energies (11 atoms, 45 k-points, bands at 3 k-points): 19 s on 16 vCPUs (AMD EPYC).", "Our DFT code, r²SCAN single point (11 atoms, 80 k-points): 13 s on 4 vCPUs (Intel Xeon).", "Our DFT code, HSE06 single point with band energies (11 atoms, 45 k-points, bands at 3 k-points): 24 s on 16 vCPUs (AMD EPYC).", "Our DFT code, r²SCAN single point with band energies (11 atoms, 175 k-points, bands at 4 k-points): 20 s on 4 vCPUs (Intel Xeon).", "Our DFT code, r²SCAN DFPT Γ-point phonons, permittivity and Born charges with their ground state (11 atoms, 80 k-points, further k-points of its own for the field's response): 18 s on 16 vCPUs (AMD EPYC).", "pydefect, finite-size charge corrections, 14 runs: 2 to 3 s each on 4 vCPUs, summing to 31 s.", "Its runs, timed or not, include those on the perfect crystal, and the semilocal search for the defect's structures."]}}